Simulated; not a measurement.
{"formula": "Mg4Mo3O12", "space_group": "Pnma", "property": "Bader charges", "method": {"name": "r²SCAN+U (U = 2.7 eV on Mo), with Bader's analysis of the density", "program": "our DFT code", "known_error": "In our tests on over 100 crystals, our DFT code's and VASP's mean charges of an element differed by 0.01 e in the median, and by about 0.3 e at most, in perchlorates, where our DFT code's match a calculation with all the electrons."}, "notes": ["Sites are numbered by element in the order of the structure's list, and are given only where an element's atoms differ by 0.05 e or more.", "A Bader charge is not an oxidation state: in a salt it's usually smaller, and in an alloy it also counts how the atoms share the space.", "Our own script averages the atoms' charges, and gives any maximum of the density on a bond between two like atoms of a non-metal or metalloid to those atoms.", "The remaining notes are on the crystal's structure and ground state.", "The gap in r²SCAN+U may be too narrow, but a U on Mo or W can also open a gap in a crystal that is really a metal.", "r²SCAN+U can choose the wrong magnetic order, or give one to a crystal that really has none.", "A U can give moments to a compound with one d electron that really has none, as it does the metal SrVO₃, and VO₂, whose ions really pair."], "structure": {"cell": {"a": 5.145, "b": 10.599, "c": 17.074}, "sites": [["Mg", "4c", 0.0766, 0.25, 0.2495], ["Mg", "4c", 0.2775, 0.25, 0.6969], ["Mg", "8d", 0.2379, 0.0709, 0.5264], ["Mo", "4c", 0.2736, 0.25, 0.0548], ["Mo", "8d", 0.2163, 0.0343, 0.8329], ["O", "4c", 0.0611, 0.25, 0.5052], ["O", "4c", 0.3356, 0.25, 0.156], ["O", "8d", 0.0229, 0.6245, 0.2764], ["O", "8d", 0.0434, 0.623, 0.1201], ["O", "8d", 0.0815, 0.1154, 0.0362], ["O", "8d", 0.0838, 0.0045, 0.4227], ["O", "8d", 0.1757, 0.6215, 0.7916]], "relaxed_in": "r²SCAN+U (U = 2.7 eV on Mo)", "starting_structure": "a calculated one from the Materials Project"}, "values": {"mean_charges_e": {"Mg": 1.77, "Mo": 2.66, "O": -1.25}, "charges_of_unlike_sites_e": {"Mo1": 2.82, "Mo2": 2.58, "O1": -1.21, "O2": -1.16, "O3": -1.34, "O4": -1.27, "O5": -1.15, "O6": -1.32, "O7": -1.26}, "mean_basin_volumes_Å3": {"Mg": 4.7, "Mo": 10.9, "O": 15.1}}, "ground_state": {"method": "r²SCAN+U", "program": "our DFT code", "energy_above_hull_meV_per_atom": 58, "magnetic_order": "antiferromagnetic"}, "run_times": {"this_property": ["Our DFT code, r²SCAN+U single point with Bader charges (76 atoms, 48 k-points, spin-polarised): 6.7 min on 16 vCPUs (AMD EPYC)."]}}